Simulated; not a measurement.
{"series": "On SrF₂(111), one Sr atom takes one H after another", "what_changes": "their number", "about": "These values are gathered from the members' own records, and the series may have further members that aren't given here. A pair of members is compared in the methods that have both. The methods disagree on it if two put it in opposite orders, each by more than any stated margin, and it's otherwise too close to tell if one is within that margin. Signs are counted likewise. A percentage is null where the mean size is within the margin. Agreement between methods doesn't show that they're right.", "quantities": [{"quantity": "the energy to take up the last ligand from its acid, in eV", "methods_and_checks": ["A model of a step in thermal atomic layer etching. Materials and reagents are varied systematically, so this pair needn't be a known or workable etch. Each value is the energy of its equation's right side less the left, so a large positive one is a very unfavourable step. What isn't in square brackets is a gas. Each gas is the one written molecule, though some would condense or form dimers, as those of Al and Ga do strongly. Plane-wave PAW DFT, with no zero-point terms. Learned potentials proposed the structures, r²SCAN+rVV10 converged them, and any other method is a single point on those. RPBE has no dispersion term, so can put a state that dispersion binds, as it does a large adsorbed molecule, far too high. This sort missed our check against the temperatures at which chlorosilanes and TiCl₄ begin to etch fluoride powders, which tests only an order. Over 17 cases, the energy of an atom's whole removal from one flat face in r²SCAN+rVV10 put 28 of 38 like pairs (74%) in the measured order, where the mark was 75% and chance gives 50%. Those cases rest on seven slabs, and no other ligand or sort of surface was tested. With two or more ligands on the atom, one search alone can miss a far lower form. "], "members": [{"member": "1", "note": "[surface] + H₂ → [Sr with 1 H] + HF.", "r²SCAN+rVV10": 2.52, "HSE06-D3(BJ)": 2.3, "rev-vdW-DF2": 2.44, "RPBE": 2.3, "ωB97M-V": 2.39}, {"member": "2", "note": "[Sr with 1 H] + H₂ → [Sr with 2 H] + HF.", "r²SCAN+rVV10": 2.53, "HSE06-D3(BJ)": 2.32, "rev-vdW-DF2": 2.46, "RPBE": 2.31, "ωB97M-V": 2.4}], "agreement": {"margin": 0.03, "all methods but RPBE": {"on_each_member's_sign": {"agree": 2, "disagree": 0}, "on_each_pair's_order": {"agree": 0, "disagree": 0, "too_close_to_tell": 1}}, "all methods": {"on_each_member's_sign": {"agree": 2, "disagree": 0}, "on_each_pair's_order": {"agree": 0, "disagree": 0, "too_close_to_tell": 1}}, "HSE06-D3(BJ) against r²SCAN+rVV10": {"on_each_member's_sign": {"agree": 2, "disagree": 0}, "on_each_pair's_order": {"agree": 0, "disagree": 0, "too_close_to_tell": 1}, "mean_difference": -0.215, "mean_absolute_difference_as_percent_of_the_mean_size": 8.5, "mean_absolute_difference_in_changes_between_members_as_percent_of_their_mean_size": null}, "rev-vdW-DF2 against r²SCAN+rVV10": {"on_each_member's_sign": {"agree": 2, "disagree": 0}, "on_each_pair's_order": {"agree": 0, "disagree": 0, "too_close_to_tell": 1}, "mean_difference": -0.075, "mean_absolute_difference_as_percent_of_the_mean_size": 3.0, "mean_absolute_difference_in_changes_between_members_as_percent_of_their_mean_size": null}, "ωB97M-V against r²SCAN+rVV10": {"on_each_member's_sign": {"agree": 2, "disagree": 0}, "on_each_pair's_order": {"agree": 0, "disagree": 0, "too_close_to_tell": 1}, "mean_difference": -0.13, "mean_absolute_difference_as_percent_of_the_mean_size": 5.1, "mean_absolute_difference_in_changes_between_members_as_percent_of_their_mean_size": null}, "RPBE against r²SCAN+rVV10": {"on_each_member's_sign": {"agree": 2, "disagree": 0}, "on_each_pair's_order": {"agree": 0, "disagree": 0, "too_close_to_tell": 1}, "mean_difference": -0.22, "mean_absolute_difference_as_percent_of_the_mean_size": 8.7, "mean_absolute_difference_in_changes_between_members_as_percent_of_their_mean_size": null}}}, {"quantity": "the energy for the atom to leave with its ligands, in eV", "methods_and_checks": ["A model of a step in thermal atomic layer etching. Materials and reagents are varied systematically, so this pair needn't be a known or workable etch. Each value is the energy of its equation's right side less the left, so a large positive one is a very unfavourable step. What isn't in square brackets is a gas. Each gas is the one written molecule, though some would condense or form dimers, as those of Al and Ga do strongly. Plane-wave PAW DFT, with no zero-point terms. Learned potentials proposed the structures, r²SCAN+rVV10 converged them, and any other method is a single point on those. RPBE has no dispersion term, so can put a state that dispersion binds, as it does a large adsorbed molecule, far too high. This sort missed our check against the temperatures at which chlorosilanes and TiCl₄ begin to etch fluoride powders, which tests only an order. Over 17 cases, the energy of an atom's whole removal from one flat face in r²SCAN+rVV10 put 28 of 38 like pairs (74%) in the measured order, where the mark was 75% and chance gives 50%. Those cases rest on seven slabs, and no other ligand or sort of surface was tested. With two or more ligands on the atom, one search alone can miss a far lower form. "], "members": [{"member": "1", "note": "[Sr with 1 H] → [vacancy] + SrHF.", "r²SCAN+rVV10": 6.55, "HSE06-D3(BJ)": 6.45, "rev-vdW-DF2": 5.99, "RPBE": 4.89, "ωB97M-V": 6.61}, {"member": "2", "note": "[Sr with 2 H] → [vacancy] + SrH₂.", "r²SCAN+rVV10": 6.41, "HSE06-D3(BJ)": 6.35, "rev-vdW-DF2": 5.91, "RPBE": 4.87, "ωB97M-V": 6.46}], "agreement": {"margin": 0.03, "all methods but RPBE": {"on_each_member's_sign": {"agree": 2, "disagree": 0}, "on_each_pair's_order": {"agree": 1, "disagree": 0}}, "all methods": {"on_each_member's_sign": {"agree": 2, "disagree": 0}, "on_each_pair's_order": {"agree": 0, "disagree": 0, "too_close_to_tell": 1}}, "HSE06-D3(BJ) against r²SCAN+rVV10": {"on_each_member's_sign": {"agree": 2, "disagree": 0}, "on_each_pair's_order": {"agree": 1, "disagree": 0}, "mean_difference": -0.08, "mean_absolute_difference_as_percent_of_the_mean_size": 1.2, "mean_absolute_difference_in_changes_between_members_as_percent_of_their_mean_size": 28.6}, "rev-vdW-DF2 against r²SCAN+rVV10": {"on_each_member's_sign": {"agree": 2, "disagree": 0}, "on_each_pair's_order": {"agree": 1, "disagree": 0}, "mean_difference": -0.53, "mean_absolute_difference_as_percent_of_the_mean_size": 8.2, "mean_absolute_difference_in_changes_between_members_as_percent_of_their_mean_size": 42.9}, "ωB97M-V against r²SCAN+rVV10": {"on_each_member's_sign": {"agree": 2, "disagree": 0}, "on_each_pair's_order": {"agree": 1, "disagree": 0}, "mean_difference": 0.055, "mean_absolute_difference_as_percent_of_the_mean_size": 0.8, "mean_absolute_difference_in_changes_between_members_as_percent_of_their_mean_size": 7.1}, "RPBE against r²SCAN+rVV10": {"on_each_member's_sign": {"agree": 2, "disagree": 0}, "on_each_pair's_order": {"agree": 0, "disagree": 0, "too_close_to_tell": 1}, "mean_difference": -1.6, "mean_absolute_difference_as_percent_of_the_mean_size": 24.7, "mean_absolute_difference_in_changes_between_members_as_percent_of_their_mean_size": 85.7}}}, {"quantity": "the energy of the whole removal from this site, in eV", "methods_and_checks": ["A model of a step in thermal atomic layer etching. Materials and reagents are varied systematically, so this pair needn't be a known or workable etch. Each value is the energy of its equation's right side less the left, so a large positive one is a very unfavourable step. What isn't in square brackets is a gas. Each gas is the one written molecule, though some would condense or form dimers, as those of Al and Ga do strongly. Plane-wave PAW DFT, with no zero-point terms. Learned potentials proposed the structures, r²SCAN+rVV10 converged them, and any other method is a single point on those. RPBE has no dispersion term, so can put a state that dispersion binds, as it does a large adsorbed molecule, far too high. This sort missed our check against the temperatures at which chlorosilanes and TiCl₄ begin to etch fluoride powders, which tests only an order. Over 17 cases, the energy of an atom's whole removal from one flat face in r²SCAN+rVV10 put 28 of 38 like pairs (74%) in the measured order, where the mark was 75% and chance gives 50%. Those cases rest on seven slabs, and no other ligand or sort of surface was tested. With two or more ligands on the atom, one search alone can miss a far lower form. "], "members": [{"member": "1", "note": "[surface] + H₂ → [vacancy] + SrHF + HF.", "r²SCAN+rVV10": 9.07, "HSE06-D3(BJ)": 8.75, "rev-vdW-DF2": 8.43, "RPBE": 7.19, "ωB97M-V": 9.0}, {"member": "2", "note": "[surface] + 2 H₂ → [vacancy] + SrH₂ + 2 HF.", "r²SCAN+rVV10": 11.46, "HSE06-D3(BJ)": 10.97, "rev-vdW-DF2": 10.81, "RPBE": 9.48, "ωB97M-V": 11.25}], "agreement": {"margin": 0.03, "all methods but RPBE": {"on_each_member's_sign": {"agree": 2, "disagree": 0}, "on_each_pair's_order": {"agree": 1, "disagree": 0}}, "all methods": {"on_each_member's_sign": {"agree": 2, "disagree": 0}, "on_each_pair's_order": {"agree": 1, "disagree": 0}}, "HSE06-D3(BJ) against r²SCAN+rVV10": {"on_each_member's_sign": {"agree": 2, "disagree": 0}, "on_each_pair's_order": {"agree": 1, "disagree": 0}, "mean_difference": -0.405, "mean_absolute_difference_as_percent_of_the_mean_size": 3.9, "mean_absolute_difference_in_changes_between_members_as_percent_of_their_mean_size": 7.1}, "rev-vdW-DF2 against r²SCAN+rVV10": {"on_each_member's_sign": {"agree": 2, "disagree": 0}, "on_each_pair's_order": {"agree": 1, "disagree": 0}, "mean_difference": -0.645, "mean_absolute_difference_as_percent_of_the_mean_size": 6.3, "mean_absolute_difference_in_changes_between_members_as_percent_of_their_mean_size": 0.4}, "ωB97M-V against r²SCAN+rVV10": {"on_each_member's_sign": {"agree": 2, "disagree": 0}, "on_each_pair's_order": {"agree": 1, "disagree": 0}, "mean_difference": -0.14, "mean_absolute_difference_as_percent_of_the_mean_size": 1.4, "mean_absolute_difference_in_changes_between_members_as_percent_of_their_mean_size": 5.9}, "RPBE against r²SCAN+rVV10": {"on_each_member's_sign": {"agree": 2, "disagree": 0}, "on_each_pair's_order": {"agree": 1, "disagree": 0}, "mean_difference": -1.93, "mean_absolute_difference_as_percent_of_the_mean_size": 18.8, "mean_absolute_difference_in_changes_between_members_as_percent_of_their_mean_size": 4.2}}}, {"quantity": "the energy of the whole removal from the bulk crystal, in eV", "methods_and_checks": ["A model of a step in thermal atomic layer etching. Materials and reagents are varied systematically, so this pair needn't be a known or workable etch. Each value is the energy of its equation's right side less the left, so a large positive one is a very unfavourable step. What isn't in square brackets is a gas. Each gas is the one written molecule, though some would condense or form dimers, as those of Al and Ga do strongly. Plane-wave PAW DFT, with no zero-point terms. Learned potentials proposed the structures, r²SCAN+rVV10 converged them, and any other method is a single point on those. RPBE has no dispersion term, so can put a state that dispersion binds, as it does a large adsorbed molecule, far too high. This sort missed our check against the temperatures at which chlorosilanes and TiCl₄ begin to etch fluoride powders, which tests only an order. Over 17 cases, the energy of an atom's whole removal from one flat face in r²SCAN+rVV10 put 28 of 38 like pairs (74%) in the measured order, where the mark was 75% and chance gives 50%. Those cases rest on seven slabs, and no other ligand or sort of surface was tested. With two or more ligands on the atom, one search alone can miss a far lower form. "], "members": [{"member": "1", "note": "[Sr's share of the crystal] + H₂ → SrHF + HF.", "r²SCAN+rVV10": 6.91, "HSE06-D3(BJ)": 6.68, "rev-vdW-DF2": 6.41, "RPBE": 5.43, "ωB97M-V": 6.76}, {"member": "2", "note": "[Sr's share of the crystal] + 2 H₂ → SrH₂ + 2 HF.", "r²SCAN+rVV10": 9.3, "HSE06-D3(BJ)": 8.9, "rev-vdW-DF2": 8.79, "RPBE": 7.72, "ωB97M-V": 9.01}], "agreement": {"margin": 0.03, "all methods but RPBE": {"on_each_member's_sign": {"agree": 2, "disagree": 0}, "on_each_pair's_order": {"agree": 1, "disagree": 0}}, "all methods": {"on_each_member's_sign": {"agree": 2, "disagree": 0}, "on_each_pair's_order": {"agree": 1, "disagree": 0}}, "HSE06-D3(BJ) against r²SCAN+rVV10": {"on_each_member's_sign": {"agree": 2, "disagree": 0}, "on_each_pair's_order": {"agree": 1, "disagree": 0}, "mean_difference": -0.315, "mean_absolute_difference_as_percent_of_the_mean_size": 3.9, "mean_absolute_difference_in_changes_between_members_as_percent_of_their_mean_size": 7.1}, "rev-vdW-DF2 against r²SCAN+rVV10": {"on_each_member's_sign": {"agree": 2, "disagree": 0}, "on_each_pair's_order": {"agree": 1, "disagree": 0}, "mean_difference": -0.505, "mean_absolute_difference_as_percent_of_the_mean_size": 6.2, "mean_absolute_difference_in_changes_between_members_as_percent_of_their_mean_size": 0.4}, "ωB97M-V against r²SCAN+rVV10": {"on_each_member's_sign": {"agree": 2, "disagree": 0}, "on_each_pair's_order": {"agree": 1, "disagree": 0}, "mean_difference": -0.22, "mean_absolute_difference_as_percent_of_the_mean_size": 2.7, "mean_absolute_difference_in_changes_between_members_as_percent_of_their_mean_size": 5.9}, "RPBE against r²SCAN+rVV10": {"on_each_member's_sign": {"agree": 2, "disagree": 0}, "on_each_pair's_order": {"agree": 1, "disagree": 0}, "mean_difference": -1.53, "mean_absolute_difference_as_percent_of_the_mean_size": 18.9, "mean_absolute_difference_in_changes_between_members_as_percent_of_their_mean_size": 4.2}}}, {"quantity": "the energy to take up the last ligand from another reagent, in eV", "methods_and_checks": ["A model of a step in thermal atomic layer etching. Materials and reagents are varied systematically, so this pair needn't be a known or workable etch. Each value is the energy of its equation's right side less the left, so a large positive one is a very unfavourable step. What isn't in square brackets is a gas. Each gas is the one written molecule, though some would condense or form dimers, as those of Al and Ga do strongly. Plane-wave PAW DFT, with no zero-point terms. Learned potentials proposed the structures, r²SCAN+rVV10 converged them, and any other method is a single point on those. RPBE has no dispersion term, so can put a state that dispersion binds, as it does a large adsorbed molecule, far too high. This sort missed our check against the temperatures at which chlorosilanes and TiCl₄ begin to etch fluoride powders, which tests only an order. Over 17 cases, the energy of an atom's whole removal from one flat face in r²SCAN+rVV10 put 28 of 38 like pairs (74%) in the measured order, where the mark was 75% and chance gives 50%. Those cases rest on seven slabs, and no other ligand or sort of surface was tested. With two or more ligands on the atom, one search alone can miss a far lower form. "], "members": [{"member": "1", "note": "[surface] + SiH₄ → [Sr with 1 H] + SiH₃F.", "r²SCAN+rVV10": 1.36, "HSE06-D3(BJ)": 1.3, "rev-vdW-DF2": 1.34, "RPBE": 1.33, "ωB97M-V": 1.29}, {"member": "2", "note": "[Sr with 1 H] + SiH₄ → [Sr with 2 H] + SiH₃F.", "r²SCAN+rVV10": 1.37, "HSE06-D3(BJ)": 1.32, "rev-vdW-DF2": 1.35, "RPBE": 1.34, "ωB97M-V": 1.3}], "agreement": {"margin": 0.03, "all methods but RPBE": {"on_each_member's_sign": {"agree": 2, "disagree": 0}, "on_each_pair's_order": {"agree": 0, "disagree": 0, "too_close_to_tell": 1}}, "all methods": {"on_each_member's_sign": {"agree": 2, "disagree": 0}, "on_each_pair's_order": {"agree": 0, "disagree": 0, "too_close_to_tell": 1}}, "HSE06-D3(BJ) against r²SCAN+rVV10": {"on_each_member's_sign": {"agree": 2, "disagree": 0}, "on_each_pair's_order": {"agree": 0, "disagree": 0, "too_close_to_tell": 1}, "mean_difference": -0.055, "mean_absolute_difference_as_percent_of_the_mean_size": 4.0, "mean_absolute_difference_in_changes_between_members_as_percent_of_their_mean_size": null}, "rev-vdW-DF2 against r²SCAN+rVV10": {"on_each_member's_sign": {"agree": 2, "disagree": 0}, "on_each_pair's_order": {"agree": 0, "disagree": 0, "too_close_to_tell": 1}, "mean_difference": -0.02, "mean_absolute_difference_as_percent_of_the_mean_size": 1.5, "mean_absolute_difference_in_changes_between_members_as_percent_of_their_mean_size": null}, "ωB97M-V against r²SCAN+rVV10": {"on_each_member's_sign": {"agree": 2, "disagree": 0}, "on_each_pair's_order": {"agree": 0, "disagree": 0, "too_close_to_tell": 1}, "mean_difference": -0.07, "mean_absolute_difference_as_percent_of_the_mean_size": 5.1, "mean_absolute_difference_in_changes_between_members_as_percent_of_their_mean_size": null}, "RPBE against r²SCAN+rVV10": {"on_each_member's_sign": {"agree": 2, "disagree": 0}, "on_each_pair's_order": {"agree": 0, "disagree": 0, "too_close_to_tell": 1}, "mean_difference": -0.03, "mean_absolute_difference_as_percent_of_the_mean_size": 2.2, "mean_absolute_difference_in_changes_between_members_as_percent_of_their_mean_size": null}}}, {"quantity": "the energy of the whole removal from this site by that reagent, in eV", "methods_and_checks": ["A model of a step in thermal atomic layer etching. Materials and reagents are varied systematically, so this pair needn't be a known or workable etch. Each value is the energy of its equation's right side less the left, so a large positive one is a very unfavourable step. What isn't in square brackets is a gas. Each gas is the one written molecule, though some would condense or form dimers, as those of Al and Ga do strongly. Plane-wave PAW DFT, with no zero-point terms. Learned potentials proposed the structures, r²SCAN+rVV10 converged them, and any other method is a single point on those. RPBE has no dispersion term, so can put a state that dispersion binds, as it does a large adsorbed molecule, far too high. This sort missed our check against the temperatures at which chlorosilanes and TiCl₄ begin to etch fluoride powders, which tests only an order. Over 17 cases, the energy of an atom's whole removal from one flat face in r²SCAN+rVV10 put 28 of 38 like pairs (74%) in the measured order, where the mark was 75% and chance gives 50%. Those cases rest on seven slabs, and no other ligand or sort of surface was tested. With two or more ligands on the atom, one search alone can miss a far lower form. "], "members": [{"member": "1", "note": "[surface] + SiH₄ → [vacancy] + SrHF + SiH₃F.", "r²SCAN+rVV10": 7.91, "HSE06-D3(BJ)": 7.75, "rev-vdW-DF2": 7.33, "RPBE": 6.22, "ωB97M-V": 7.9}, {"member": "2", "note": "[surface] + 2 SiH₄ → [vacancy] + SrH₂ + 2 SiH₃F.", "r²SCAN+rVV10": 9.14, "HSE06-D3(BJ)": 8.97, "rev-vdW-DF2": 8.61, "RPBE": 7.53, "ωB97M-V": 9.05}], "agreement": {"margin": 0.03, "all methods but RPBE": {"on_each_member's_sign": {"agree": 2, "disagree": 0}, "on_each_pair's_order": {"agree": 1, "disagree": 0}}, "all methods": {"on_each_member's_sign": {"agree": 2, "disagree": 0}, "on_each_pair's_order": {"agree": 1, "disagree": 0}}, "HSE06-D3(BJ) against r²SCAN+rVV10": {"on_each_member's_sign": {"agree": 2, "disagree": 0}, "on_each_pair's_order": {"agree": 1, "disagree": 0}, "mean_difference": -0.165, "mean_absolute_difference_as_percent_of_the_mean_size": 1.9, "mean_absolute_difference_in_changes_between_members_as_percent_of_their_mean_size": 0.8}, "rev-vdW-DF2 against r²SCAN+rVV10": {"on_each_member's_sign": {"agree": 2, "disagree": 0}, "on_each_pair's_order": {"agree": 1, "disagree": 0}, "mean_difference": -0.555, "mean_absolute_difference_as_percent_of_the_mean_size": 6.5, "mean_absolute_difference_in_changes_between_members_as_percent_of_their_mean_size": 4.1}, "ωB97M-V against r²SCAN+rVV10": {"on_each_member's_sign": {"agree": 2, "disagree": 0}, "on_each_pair's_order": {"agree": 1, "disagree": 0}, "mean_difference": -0.05, "mean_absolute_difference_as_percent_of_the_mean_size": 0.6, "mean_absolute_difference_in_changes_between_members_as_percent_of_their_mean_size": 6.5}, "RPBE against r²SCAN+rVV10": {"on_each_member's_sign": {"agree": 2, "disagree": 0}, "on_each_pair's_order": {"agree": 1, "disagree": 0}, "mean_difference": -1.65, "mean_absolute_difference_as_percent_of_the_mean_size": 19.4, "mean_absolute_difference_in_changes_between_members_as_percent_of_their_mean_size": 6.5}}}]}